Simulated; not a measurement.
{"film": "amorphous InGaZnO₄ of low density (5.53 g/cm³)", "defect": "an oxygen vacancy", "series": "Oxygen vacancies in amorphous InGaZnO₄ of low density (5.53 g/cm³), from site to site", "method": "Plane-wave PAW DFT in our DFT code, at the one k-point (¼, ¼, ¼) and at the film's own fixed lattice. r²SCAN found the structures, with the middle of a smooth cutoff at 330 eV in the searches and then at 540 eV. HSE06, DD-PBE0 and HISS are single points at those structures, at 510 eV. DD-PBE0 has 1/ε∞ = 0.292 of exact exchange, by the film's calculated ε∞, and HISS is a double range-separated hybrid. An even number of electrons was relaxed without spin, and then tested for a lower magnetic state in r²SCAN, but in the hybrids only at saddles with a narrow gap. \"HSE06, relaxed\" is no single point, but has each structure converged again in HSE06. At each charge DFT relaxed starting structures about the site, and for a full shell that stayed there a learned potential proposed more. The lowest form at the site was taken, which needn't be the lowest in the cell. Where hops were searched, it then settled, step by step, into any lower minimum that it reaches with its electrons kept, either over less than 0.2 eV or, if that minimum is no hop away, by a way no higher than its lowest hop. Values are for the settled form unless they say otherwise. A vacancy lies at that O site of the perfect film which is left over when all O are matched to those by the least movement, so it can move while trapped electrons stay on some of the same metals. An ionised one often settles at another site, and its main level then includes that move. Annealing, which wasn't done, would let an ionised one find lower sites and the glass close up further about it, and so raise its levels. A formation energy has the Fermi level at the conduction edge, counts O from ½O₂ and H from ½H₂ at rest, and has Kumagai and Oba's correction for a charge's images. A level (q/q′) is the Fermi level at which those charges tie. Levels are counted from the same method's conduction edge in the perfect cell, with its atoms at rest, so a negative one is in the gap and a positive one in the band. That edge is at Γ, from a 2×2×2 mesh. Electrons that spread over more than a quarter of the atoms are the band's, and give no value. Atoms' shares and charges, lengths and harmonic wavenumbers are r²SCAN's. A free energy adds the ideal gas and three modes for each atom that comes or goes, and no other change in the film's vibrations or edges. To see whether the glass itself had relaxed, each full shell's form was undone, with any missing O put back in the best of up to 25 holes. A form one hop away wasn't, and may include such a gain. It's the end of one of the lowest few hops, and others may end lower. In, Ga and Zn count as bonded to O within 2.65, 2.35 and 2.5 Å, and to H within 2.45, 2.2 and 2.25. A bond to O is broken or made if it passes that by 0.15 Å on both sides. Coordinates are in Å from the O, the vacant site, the H or the middle of two H.", "film's_making": "The film is modelled by 8 cubic, periodic and stoichiometric cells of 168 atoms, with no surface and no hydrogen of their own. A learned potential cooled each from a melt, at 10 K/ps from 1,900 to 700 K, in a swollen box that it then released, which left it less dense, with wider voids. r²SCAN relaxed the cells to zero pressure, though a cube keeps a shear stress of about 1 GPa, and aged them: it put a vacancy (neutral, and +2) or a proton at each O, or a hydride beside each metal atom, relaxed, undid that and relaxed again, and kept any form that was over 0.04 eV lower with no O–O or metal–metal bond. A wider search can still find lower ones. A sputtered or ALD film isn't made so, and its structure may differ.", "known_errors": "At 34 sites r²SCAN's search was repeated with twice the effort and another seed. Of their 60 forms, 49 kept their energy within 0.05 eV. Seven came out lower, by up to 0.4 eV (about 30% of r²SCAN's gap), and four higher, by up to 0.75. Forms in five compositions were relaxed again in cells eight times as large, in r²SCAN at the lower cutoff and with no new search. Some bare vacancies then gave their electrons to the band, and fell by 0.4 to 1.5 eV (30% of r²SCAN's gap or more), so the small cell can hold forms that a film wouldn't. They were all three neutral ones whose filled level lay within 0.3 eV of the conduction edge, three of 13 from there to 0.7, and seven of nine at +1 within 0.6, but none of 13 deeper forms. With electrons kept at the defect, 39 levels moved by 0.05 eV (root mean square; 4% of that gap), and 81 formation energies by 0.06, but 20 others, in which more than five atoms move over 0.5 Å, by 0.18 (15%). At the same structures, 16 r²SCAN levels differed in VASP by 0.04 eV, and 40 formation energies by 0.07 (root mean squares; 3 and 5% of the gap). From each method's conduction edge, 29 levels lay on average 0.57 eV higher in r²SCAN than in the RPA with G₀W₀'s edge, and 0.40 higher in HSE06 (19 and 14% of G₀W₀'s gap). DD-PBE0's and HISS's differed from the RPA's by 2 and 5% of it (root mean squares), though their gaps are 17% wider. Where the ionised vacancy barely stays at its site, how far it settles depends on the search. ", "lab_check": "We found no measured thermodynamic level or formation energy of this defect in an amorphous film, so those and their trends with composition are unchecked. In crystalline ZnO, each method makes the vacancy deep, with no stable +1 charge, as is observed. Its filled level's depth there was 32% (1.0 eV) less than its absorption peak's energy in HSE06, which misses our bar of 0.8 eV, and 9 to 11% less in DD-PBE0 and HISS. With no bar set, 53 neutral vacancies' filled levels in amorphous InGaZnO₄ were compared with the mean optical depths of states in two sorts of transistor, which were put down to vacancies only by comparison with DFT. On average HSE06's were 17 and 31% too shallow, DD-PBE0's 36 and 13% too deep, and HISS's within 15%. HSE06's gap of amorphous InGaZnO₄ is 21% under measured ones, and DD-PBE0's and HISS's are 8 to 9% over.", "cell": {"atoms": "In24 Ga24 Zn24 O96", "side_Å": 13.14, "film's_density_g/cm³": 5.53}, "site": "cell 7, site 147 (GaZn2), an O that was chosen at random, apart from its cell's others", "that_O_in_the_perfect_film": {"its_metals_(and_how_many_O_each_has)": "Ga at 1.82 Å (4 O), Zn at 1.87 Å (4 O), Zn at 1.98 Å (4 O)", "Bader_charge_e": -1.29, "electron's_potential_energy_over_the_mean_at_O_eV": 0.23, "atoms_within_3.5_Å_xyz": "O 0.00 0.00 0.00; Ga -1.13 0.79 1.19; Zn -0.82 -1.35 -1.00; Zn 1.96 0.15 0.17; O -0.23 2.21 1.92; O 2.17 2.04 -0.17; O -2.59 1.62 0.24; O -1.98 -0.29 2.35; Ga 0.81 2.98 0.61; O -0.24 -3.19 -0.04; O 0.31 -1.96 2.51; O 2.88 -1.38 -0.58; O -2.87 -1.48 -0.61; O -0.47 3.36 -0.61"}, "cell's_gap_eV": {"r²SCAN": 1.52, "HSE06": 2.67, "DD-PBE0": 3.78, "HISS": 3.57, "HSE06, relaxed": 2.71}, "calculated_static_permittivity_in_the_correction": 11.0, "charges": [{"charge": "+2", "starting_structures": "29, of which 3 went to another place or bonding", "film's_change": {"furthest_move": "O by 1.46 Å", "move_over_0.5_Å": "7 O, 4 Zn and 2 Ga", "bonds_broken": "1 In–O, 4 Ga–O and 2 Zn–O", "bonds_made": "1 In–O, 2 Ga–O and 4 Zn–O"}, "atoms_within_3.5_Å_xyz": "O -2.09 0.70 -0.46; Zn -1.55 -0.88 -1.39; Ga -1.56 1.21 1.23; O 0.03 1.86 1.74; O 1.92 1.77 -0.53; Ga 0.88 2.87 0.45; O 0.36 -1.82 2.43; O -2.08 -0.11 2.34; Zn 3.10 0.56 0.30; O -0.38 -3.34 0.12; O 3.19 -1.22 -0.53", "formation_energy_eV": {"r²SCAN": 3.42, "HSE06": 3.71, "DD-PBE0": 4.67, "HISS": 4.6, "HSE06, relaxed": 3.81}, "of_which_the_images'_correction_in_r²SCAN_eV": 0.43}, {"charge": "+1", "starting_structures": "5, of which 3 gave electrons to the conduction band", "trapped_electrons": {"of_the_highest_filled_level": "Zn with 3 O has 24% (and gains 0.28 e), Ga with 3 O has 22% (and gains 0.40 e)", "closest_of_those_metals": "Zn–Ga at 2.76 Å, against 3.07 in the perfect film"}, "film's_change": {"furthest_move": "Zn by 1.20 Å", "move_over_0.5_Å": "2 Zn and 5 O", "bonds_broken": "1 Ga–O and 1 Zn–O", "bonds_made": "1 In–O and 2 Zn–O"}, "trapped_electrons'_Kohn–Sham_level_eV": {"r²SCAN": -1.25, "HSE06": -1.95, "DD-PBE0": -2.97, "HISS": -2.63, "HSE06, relaxed": -1.93}, "formation_energy_eV": {"r²SCAN": 4.17, "HSE06": 4.32, "DD-PBE0": 4.86, "HISS": 5.02, "HSE06, relaxed": 4.36}, "of_which_the_images'_correction_in_r²SCAN_eV": 0.12}, {"charge": "0", "starting_structures": "30, of which 7 gave electrons to the conduction band", "trapped_electrons": {"of_the_highest_filled_level": "Zn with 3 O has 25% (and gains 0.50 e), Ga with 3 O has 22% (and gains 0.66 e)", "closest_of_those_metals": "Zn–Ga at 2.42 Å, against 3.07 in the perfect film"}, "film's_change": {"furthest_move": "Zn by 1.17 Å", "move_over_0.5_Å": "2 Zn and 4 O", "bonds_broken": "1 Ga–O and 1 Zn–O", "bonds_made": "1 In–O and 2 Zn–O"}, "atoms_within_3.5_Å_xyz": "Ga -1.08 0.44 0.84; Zn -0.89 -1.22 -0.91; O 0.00 1.72 1.70; O 1.98 1.81 -0.53; Ga 0.82 2.79 0.47; O -1.97 -0.25 2.32; O 0.35 -1.84 2.43; O -2.63 1.58 0.20; Zn 3.07 0.55 0.31; O -0.28 -3.18 -0.02; O -0.50 3.37 -0.61; O -3.06 -1.53 -0.60; O 3.22 -1.23 -0.55", "trapped_electrons'_Kohn–Sham_level_eV": {"r²SCAN": -0.78, "HSE06": -1.39, "DD-PBE0": -2.36, "HISS": -1.92, "HSE06, relaxed": -1.48}, "formation_energy_eV": {"r²SCAN": 3.62, "HSE06": 3.49, "DD-PBE0": 3.57, "HISS": 3.84, "HSE06, relaxed": 3.48}, "a_lower_form_one_hop_away": {"hop": "the vacancy moves", "barrier_in_r²SCAN_eV": 1.41, "formation_energy_eV": {"r²SCAN": 3.27, "HSE06": 3.01, "DD-PBE0": 3.07, "HISS": 3.28, "HSE06, relaxed": 3.02}}}], "level_(+2/0)_from_the_conduction_edge_eV": {"r²SCAN": 0.1, "HSE06": -0.11, "DD-PBE0": -0.55, "HISS": -0.38, "HSE06, relaxed": -0.17}, "that_level_with_the_lower_forms_one_hop_away_eV": {"r²SCAN": -0.07, "HSE06": -0.35, "DD-PBE0": -0.8, "HISS": -0.66, "HSE06, relaxed": -0.4}, "stable_charge_at_the_conduction_edge,_before_any_hop": {"r²SCAN": "+2", "HSE06": "0", "DD-PBE0": "0", "HISS": "0", "HSE06, relaxed": "0"}, "those_methods_agree_on_it": false, "levels_with_every_charge_at_the_chosen_site_eV": {"(+2/+1)": {"r²SCAN": 0.75, "HSE06": 0.61, "DD-PBE0": 0.19, "HISS": 0.43, "HSE06, relaxed": 0.54}, "(+1/0)": {"r²SCAN": -0.55, "HSE06": -0.83, "DD-PBE0": -1.29, "HISS": -1.19, "HSE06, relaxed": -0.88}}, "correlation_energy_U_there,_the_second_electron's_level_less_the_first's_eV": {"r²SCAN": -1.31, "HSE06": -1.45, "DD-PBE0": -1.49, "HISS": -1.61, "HSE06, relaxed": -1.42}, "notes": ["At charge +2, the film doesn't go back once the defect is undone, but in r²SCAN stays 0.92 eV over where it began.", "At charge +1, the program warns of unconfirmed_state in r²SCAN.", "In r²SCAN, the other charge is the stable one after that hop."], "note_on_the_runs": "A run of rough relaxations has up to four, with the time of all and the steps of the longest.", "run_times": ["rough r²SCAN relaxations of a search, in our DFT code, 34 runs (167 to 168 atoms): 57 to 773 s each on 8 vCPUs (AMD EPYC).", "relaxations with a learned potential, and not DFT, 2 runs (167 atoms): 4 s each on one shared H100.", "r²SCAN relaxation and single point, in our DFT code, 6 runs (167 to 168 atoms): 217 to 1,244 s each on 8 vCPUs (AMD EPYC).", "single points in HSE06, DD-PBE0, HISS, with the search for lower states, in our DFT code, 4 runs (167 to 168 atoms): 41 to 174 s each on one H200.", "HSE06 relaxation and single point, in our DFT code, 4 runs (167 to 168 atoms): 21 to 71 s each on one H200.", "rough r²SCAN relaxations of a search, in our DFT code, 2 runs (167 atoms): 464 to 528 s each on 4 vCPUs (AMD EPYC).", "the molecule O₂ in each method, in our DFT code (2 atoms): 229 s on 8 vCPUs (AMD EPYC).", "r²SCAN force constants by finite differences, in our DFT code (168 atoms): 297 s on 8 vCPUs (AMD EPYC).", "single points in r²SCAN, HSE06, DD-PBE0, HISS, with the search for lower states, in our DFT code (168 atoms): 142 s on one H200.", "single points in HSE06, with the search for lower states, in our DFT code (168 atoms): 36 s on one H200."]}